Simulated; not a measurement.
{"formula": "HfTa4Mn5", "space_group": "P4/mmm", "property": "Bader charges", "method": {"name": "r²SCAN, with Bader's analysis of the density", "program": "our DFT code", "known_error": "In our tests on over 100 crystals, our DFT code's and VASP's mean charges of an element differed by 0.01 e in the median, and by about 0.3 e at most, in perchlorates, where our DFT code's match a calculation with all the electrons."}, "notes": ["Sites are numbered by element in the order of the structure's list, and are given only where an element's atoms differ by 0.05 e or more.", "A Bader charge is not an oxidation state: in a salt it's usually smaller, and in an alloy it also counts how the atoms share the space.", "Our own script averages the atoms' charges, and gives any maximum of the density on a bond between two like atoms of a non-metal or metalloid to those atoms.", "Electrons between the atoms, as in an electride, count as an atom's unless the density has a maximum there.", "The values leave out spin–orbit coupling."], "structure": {"cell": {"a": 3.059, "c": 15.348}, "sites": [["Hf", "1a", 0, 0, 0], ["Ta", "2g", 0, 0, 0.2017], ["Ta", "2g", 0, 0, 0.4007], ["Mn", "1d", 0.5, 0.5, 0.5], ["Mn", "2h", 0.5, 0.5, 0.1076], ["Mn", "2h", 0.5, 0.5, 0.3034]], "relaxed_in": "r²SCAN", "starting_structure": "a calculated one from the Alexandria database"}, "values": {"mean_charges_e": {"Hf": 1.16, "Ta": 0.72, "Mn": -0.81}, "charges_of_unlike_sites_e": {"Mn1": -0.72, "Mn2": -0.94, "Mn3": -0.72}, "mean_basin_volumes_Å3": {"Hf": 13.7, "Ta": 14.6, "Mn": 14.3}}, "ground_state": {"method": "r²SCAN", "program": "our DFT code", "energy_above_hull_meV_per_atom": 38, "magnetic_order": "none"}, "run_times": {"this_property": ["Our DFT code, r²SCAN single point with Bader charges (10 atoms, 676 k-points): 59 s on 4 vCPUs (AMD EPYC)."]}}